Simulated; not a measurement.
{"formula": "La2Y3Si4", "space_group": "P2_1/c", "property": "magnetic ground state among collinear orders", "method": {"name": "r²SCAN", "program": "dft", "known_error": "On metals with no moment on V to Ni or in an f shell in our tests, it told rightly whether a magnet has a net moment or is an antiferromagnet in 4 of 7, gave moments to 7 of 18 that have no magnetic order, and made weak magnets' moments several times too large. Its competing phases and elements may have used any of our builds. Put on one zero, their energies agreed within 0.13 meV per atom in nine of ten, but about one magnetic run in fifty ended in another state."}, "notes": ["The moments are spins alone, and a site's is that within a sphere whose radius is about 0.4 of its atom's shortest bond.", "A label such as Y1 counts that element's sites, in the structure's order.", "The polarisation is averaged over about 0.1 eV."], "caution": "Some of these results are doubtful; see the notes after them.", "values": {"magnetic_order": "ferromagnetic", "kind_of_order_is_decided_in_this_method": false, "net_moment_μB_per_formula_unit": 1.08, "magnetisation_T": 0.056, "site_moments_μB": {"La": 0.09, "Y1": 0.08, "Y2": 0.08}, "spin_polarisation_at_fermi_level_percent": 34, "list_of_orders": [{"order": "parallel spins", "energy_meV_per_magnetic_atom": 0}, {"order": "no moments", "energy_meV_per_magnetic_atom": 4.3}]}, "structure": {"cell": {"a": 7.834, "b": 7.899, "c": 7.604, "beta": 106.78}, "sites": [["La", "4e", 0.302, 0.1761, 0.4176], ["Y", "2a", 0, 0, 0], ["Y", "4e", 0.2542, 0.6791, 0.2448], ["Si", "4e", 0.0054, 0.1201, 0.6255], ["Si", "4e", 0.4215, 0.5306, 0.6185]], "relaxed_in": "r²SCAN", "starting_structure": "a calculated one from the Alexandria database"}, "ground_state": {"method": "r²SCAN", "program": "dft", "energy_above_hull_meV_per_atom": 0}, "notes_on_the_results": {"notes": ["By their coarse meshes of k-points, the list's energies can be several meV off.", "The magnetic order is undecided, since the lowest states are too close to rank with confidence. One of them has no moments, and the values are for another. DFT often gives a metal weak moments that the real one lacks, so this one's may not be real.", "No state is clearly lower than this one, of those found from seven collinear starts. The list's distances and energies, per La or Y atom, are from rougher runs with fewer k-points, on the structure relaxed from parallel spins. With the two compared states relaxed and with the full k-points, the best other state lies 3.8 meV per La or Y atom higher. One rougher run, whose opposed spins are slight within the atomic spheres, ended 1.1 meV per La or Y atom above parallel spins, and isn't counted among the other states."]}}